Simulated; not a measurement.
{"formula": "SrCu9Ga4", "space_group": "I4/mcm", "property": "plasma frequency and Fermi velocity", "method": {"name": "r²SCAN", "program": "The DFT code and BoltzTraP2 26.3.1", "known_error": "In our tests on 28 metals, its plasma frequencies missed the measured ones by 13% in the median and were mostly too high, most of all in the magnets Fe and FeSn, at 1.7 and 2.6 times the measured."}, "notes": ["BoltzTraP2 interpolated the bands from 6780 irreducible k-points. The sums over the Fermi surface are at 300 K, without spin–orbit coupling. The plasma frequency is Drude's, unscreened. All electrons are taken to have one mean free path λ, which isn't calculated. Correlations that make electrons heavier are left out."], "structure": {"cell": {"a": 8.217, "c": 11.922}, "sites": [["Sr", "4a", 0, 0, 0.25], ["Cu", "4d", 0, 0.5, 0], ["Cu", "16k", 0.0637, 0.2048, 0], ["Cu", "16l", 0.1153, 0.6153, 0.3212], ["Ga", "16l", 0.18, 0.68, 0.1211]], "relaxed_in": "r²SCAN", "starting_structure": "a calculated one from the Alexandria database"}, "values": {"plasma_frequency_eV": 4.19, "rms_fermi_velocity_1e5_m_per_s": 4.63, "resistivity_times_mean_free_path_1e-16_ohm_m2": 14.2, "lowest_plasma_frequency_eV": 3.94, "highest_plasma_frequency_eV": 4.65, "resistivity_times_mean_free_path_along_best_axis_1e-16_ohm_m2": 12.4, "resistivity_times_mean_free_path_along_worst_axis_1e-16_ohm_m2": 15.3}, "ground_state": {"method": "r²SCAN", "program": "dft", "energy_above_hull_meV_per_atom": 0, "magnetic_order": "none"}, "notes_on_the_results": {"notes": ["The plasma frequency is 3.94 eV in the ab plane and 4.65 along c, with a root mean square of 4.19. On their own k-mesh, these sums have 0.45 states per eV and atom at the Fermi level.", "The resistivity times λ is 15.3 × 10⁻¹⁶ Ω m² in the ab plane and 12.4 along c, with a harmonic mean of 14.2."]}, "run_times": {"this_property": ["r²SCAN single point with band energies, 36 runs (28 atoms, 5×5×5 k-mesh): from 29 s (bands at 59 k-points) to 4.1 min (bands at 399 k-points) on 16 vCPUs, summing to 89 min.", "BoltzTraP2, band interpolation and Boltzmann transport, 6 runs (28 atoms, 11 bands): from 4 s (126 irreducible k-points) to 49 s (2,393 irreducible k-points) on 4 vCPUs (AMD EPYC), summing to 84 s.", "BoltzTraP2, band interpolation and Boltzmann transport (28 atoms, 11 bands, 6,780 irreducible k-points): 4.3 min on 32 vCPUs (AMD EPYC).", "Together these used 26 vCPU-hours."]}}